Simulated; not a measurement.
{"title": "The residual resistivity of Co2Si (space group Pnma) with O between the sites, 6.2 for each 100 of all its sites", "composition, at.%": {"Co": 62.7, "Si": 31.4, "O": 5.9}, "the perfect crystal": "Co2Si (space group Pnma), Pnma (62)", "series": ["The residual resistivity of Co2Si (space group Pnma) with O between the sites", "The residual resistivity of Co2Si (space group Pnma) with defects, about 6 for each 100 of all the crystal's sites", "The residual resistivity of conductors with O between the sites, about 6 for each 100 of all the crystal's sites"], "method": "The Kubo–Greenwood formula, summed by our own script on the levels and velocities of plane-wave PAW DFT in VASP 6.6.1, in PBEsol, r²SCAN and LDA, all on structures that PBEsol relaxed at 520 eV on 2×2×2 k-points. Each method has one self-consistent run on each cell, on 8 other inequivalent k-points, at 400 eV, with a Gaussian smearing of 0.1 eV and the PBE PAW datasets O, Si and Co. The moments are collinear and began parallel, but were free to turn over, and no other magnetic order was tried. Each spin's resistivity is fitted alone, and the two are combined in parallel, as if no spin flipped. PBEsol comes first, since r²SCAN tends to overestimate metals' moments. Since weak moments are easily lost, each run's charge first settled without spin, and moments of 0.8 μB on each Co then had 20 steps of plain mixing, before Pulay's. The atoms' relaxation lacked that care, and may have had smaller moments or none. A periodic cell conducts perfectly by itself, so each one's conductivity, as a mean over directions, was summed with an added scattering rate η of 0.1 to 0.5 eV (a Lorentzian's half width), and fitted to 1/(ρ + aη) + cη. The result is the cells' mean ρ, and the extrapolation is our own. The atoms are at rest, so it leaves out phonons, as well as grain boundaries, surfaces, spin–orbit coupling and localisation beyond the cell.", "structures found by": "Three supercells of different shapes each had 128 Co and 64 Si sites. In each, 12 O atoms were put at random, but at least 2.45 Å apart, on images of one place. That place is the lowest that the learned potential PET-MAD found for a lone one, by relaxing it from 8 holes and points between neighbours. Each cell was shaken and relaxed on PET-MAD, and PBEsol then relaxed its atoms and its cell. The disorder is frozen in, and wasn't annealed. We didn't calculate whether the crystal would hold so much, or would hold it in this form, so a real film may instead have other defects, clusters or a second phase.", "our tests": "We compared about 680 of our results with about 3 defects for each 100 sites, in PBEsol, with the dilute limit by another method and program, which they needn't match exactly. In hosts with ample carriers, about 530 defects with no spin gave a median of 0.99 times that limit, with four fifths between 0.78 and 1.22 times, and all between 0.3 and 2.5. Another 70 weak scatterers, whose limit is under 5 µΩ·cm, gave 0.8 to 2.3 times, and 34 that were run with spin 0.2 to 1.9. In semimetals and other hosts with few carriers, 46 gave 0.1 to 3.3 times. That leaves out the cases that we call unresolved and ten whose guests lay in another place, and no larger amount was compared. The functionals share these errors, so their spread is no bound on them.", "lab check": "This method narrowly passed its lab check on crystals. r²SCAN (or PBEsol, for three with moments) was off by a factor of 1.32 on average, where our limit for passing is 1.35, against the measured residual resistivities of 21 crystals with 2 to 26% of vacancies or solutes. It gave 0.6 to 1.3 times the measured value, but 3.5 times for one nitride whose perfect crystal is unstable. It put in the right order all ten pairs that differ only in amount, and whose measured values differ by over 20%. None had interstitials or exchanged atoms, and none was of NiAl, TiN, Ru, Mo, Rh or Ir.", "doubts": ["Its moments began parallel, and its electrons' spins never flip. Unaligned moments or spin–orbit coupling could raise the value. r²SCAN tends to overestimate metals' moments.", "Some of these results are doubtful; see the notes after them."], "results": {"PBEsol": {"the residual resistivity, in µΩ·cm": 163, "the same from each cell alone, µΩ·cm": [165, 162, 163], "the same from η of 0.2 to 0.6 eV, µΩ·cm": 167, "the same for each spin alone, along the starting moments and against them, as a mean over the cells with spin, µΩ·cm": [260, 430], "the same for the perfect crystal, which should give zero, µΩ·cm": 42.6, "the perfect crystal's for each spin alone, µΩ·cm": [66.8, 118.3], "states at the Fermi level, per eV and atom": 0.77, "the perfect crystal's states there": 0.84, "mean and largest size of an atom's moment, μB": [0.35, 1.07], "each cell's net moment and the sum of its atoms' moments' sizes, μB": [[69.8, 72.6], [69.2, 72.0], [68.4, 71.2]]}, "r²SCAN": {"the residual resistivity, in µΩ·cm": 185, "the same from each cell alone, µΩ·cm": [195, 178, 181], "the same from η of 0.2 to 0.6 eV, µΩ·cm": 192, "the same for each spin alone, along the starting moments and against them, as a mean over the cells with spin, µΩ·cm": [300, 500], "the same for the perfect crystal, which should give zero, µΩ·cm": 22.6, "the perfect crystal's for each spin alone, µΩ·cm": [45.4, 51.3], "states at the Fermi level, per eV and atom": 0.49, "the perfect crystal's states there": 0.51, "mean and largest size of an atom's moment, μB": [0.59, 1.54], "each cell's net moment and the sum of its atoms' moments' sizes, μB": [[116.2, 121.3], [115.9, 121.2], [116.4, 121.5]]}, "LDA": {"the residual resistivity, in µΩ·cm": 153, "the same from each cell alone, µΩ·cm": [152, 152, 156], "the same from η of 0.2 to 0.6 eV, µΩ·cm": 156, "the same for each spin alone, along the starting moments and against them, as a mean over the cells with spin, µΩ·cm": [260, 370], "the same for the perfect crystal, which should give zero, µΩ·cm": 52.0, "the perfect crystal's for each spin alone, µΩ·cm": [85.8, 132.1], "states at the Fermi level, per eV and atom": 0.9, "the perfect crystal's states there": 0.99, "mean and largest size of an atom's moment, μB": [0.26, 0.83], "each cell's net moment and the sum of its atoms' moments' sizes, μB": [[51.4, 53.5], [51.1, 53.0], [50.4, 52.4]]}}, "the methods' range, as % of their mean": 19, "the resistivity over the number of defects for each 100 of all the sites, µΩ·cm": {"PBEsol": 26, "r²SCAN": 30, "LDA": 24}, "the relaxed cells, in PBEsol": {"density, g/cm³": 7.6, "the perfect crystal's density, g/cm³": 7.86, "swelling over the perfect crystal with as many sites, % by volume (unsure by 0.5 points or more)": 5.5, "a guest's mean number of host atoms within 1.25 times its distance from the second nearest": {"Si": 2.0, "Co": 4.0}, "the largest principal strain of any cell against the perfect crystal, at equal volumes, % (unsure by up to 2 points)": 1.5, "rms move of the atoms from their sites, Å": 0.15, "shortest and typical distance from an atom of the first element to the nearest of the second, Å": {"O–O": [3.59, 4.14], "O–Si": [1.77, 1.8], "O–Co": [1.95, 2.0], "Si–Si": [2.76, 2.98], "Si–Co": [2.16, 2.26], "Co–Co": [2.33, 2.47]}}, "the first cell": {"vectors, Å": [[-9.878, -3.691, -7.18], [-9.841, 3.688, 7.13], [-0.017, 11.073, -7.157]], "atoms, Å": [["O", -9.9, 11.08, -0.05], ["O", -9.87, 7.35, -7.17], ["O", -9.83, 5.54, -0.05], ["O", -9.87, 1.84, -7.14], ["O", -14.81, 7.39, -0.08], ["O", -14.8, 7.35, -7.24], ["O", -4.96, 7.45, -0.04], ["O", -7.47, 5.57, -10.73], ["O", -2.53, 3.66, -3.5], ["O", -7.47, -0.03, -3.58], ["O", -14.8, 3.64, -0.06], ["O", -12.26, 3.69, 3.56], ["Si", -11.34, 12.02, -2.87], ["Si", -13.43, 2.67, 2.6], ["Si", -4.03, 8.29, -7.94], ["Si", -10.74, 2.73, 0.72], ["Si", -11.05, 4.64, 4.55], ["Si", -3.69, 2.74, -4.53], ["Si", -3.96, 0.92, -0.71], ["Si", -10.95, 6.55, 0.92], ["Si", -11.34, 8.32, -2.88], ["Si", -13.25, 10.19, -4.41], ["Si", -13.56, 8.37, -1.01], ["Si", -10.88, 10.16, -6.44], ["Si", -6.22, 0.96, -2.58], ["Si", -8.39, 2.76, -4.34], ["Si", -8.88, 0.92, -0.73], ["Si", -6.1, 2.77, -6.16], ["Si", -6.41, 12.0, -2.87], ["Si", -8.28, 2.75, 2.79], ["Si", -8.72, 12.06, -1.02], ["Si", -5.94, 2.78, 0.8], ["Si", -6.51, 4.6, -2.79], ["Si", -8.39, 6.46, -4.31], ["Si", -8.62, 4.53, -0.96], ["Si", -5.85, 6.48, -6.42], ["Si", -16.23, 0.9, -2.87], ["Si", -8.32, 6.45, 2.79], ["Si", -18.68, 0.91, -0.82], ["Si", -6.02, 6.39, 0.94], ["Si", -6.43, 8.31, -2.87], ["Si", -8.4, 10.17, -4.37], ["Si", -8.93, 8.31, -0.8], ["Si", -5.98, 10.16, -6.39], ["Si", -16.29, 4.62, -2.88], ["Si", -18.28, 6.44, -4.41], ["Si", -8.7, 0.88, -8.15], ["Si", -15.95, 6.41, -6.23], ["Si", -16.08, 8.28, -2.7], ["Si", -8.65, 6.54, -11.69], ["Si", -8.98, 4.67, -7.91], ["Si", -15.82, 10.19, -6.46], ["Si", -11.31, 8.33, -9.99], ["Si", -13.34, -0.93, -4.36], ["Si", -13.67, 8.38, -8.18], ["Si", -10.91, -0.91, -6.4], ["Si", -1.28, 4.64, -2.64], ["Si", -3.49, 6.47, -4.36], ["Si", -4.02, 4.62, -0.72], ["Si", -11.07, 10.09, 0.9], ["Si", -11.39, 0.91, -2.83], ["Si", -13.34, 2.74, -4.37], ["Si", -13.76, 0.88, -0.8], ["Si", -11.01, 2.86, -6.18], ["Si", -11.47, 4.59, -10.02], ["Si", -3.52, 10.17, -4.37], ["Si", -13.55, 4.63, -8.21], ["Si", -1.04, 10.14, -6.42], ["Si", -11.3, 4.59, -2.85], ["Si", -13.35, 6.48, -4.39], ["Si", -13.61, 4.62, -1.03], ["Si", -11.02, 6.36, -6.22], ["Si", -6.42, 8.29, -9.96], ["Si", -8.61, -1.04, -4.56], ["Si", -8.73, 8.38, -8.08], ["Si", -16.0, 2.65, 0.89], ["Co", -12.98, 2.71, 0.41], ["Co", -11.64, 12.03, -0.5], ["Co", -10.52, 2.72, 3.06], ["Co", -13.92, 12.02, -3.16], ["Co", -14.56, 0.91, 1.47], ["Co", -10.06, 13.84, -1.57], ["Co", -12.09, 12.02, -5.19], ["Co", -2.71, 10.09, -9.0], ["Co", -13.08, 6.38, 0.34], ["Co", -1.65, 0.92, -0.38], ["Co", -10.55, 6.38, 3.15], ["Co", -4.11, 0.99, -3.11], ["Co", -14.57, 4.66, 1.63], ["Co", -10.06, -0.89, -8.68], ["Co", -12.06, 4.72, 1.87], ["Co", -2.67, 2.62, -1.8], ["Co", -13.19, 10.11, -6.75], ["Co", -11.37, 8.3, -0.5], ["Co", -10.74, 10.17, -4.11], ["Co", -13.91, 8.34, -3.21], ["Co", -14.57, 8.41, -5.51], ["Co", -10.08, 10.09, -1.8], ["Co", -12.12, 8.3, -5.17], ["Co", -12.52, 10.19, -2.11], ["Co", -8.2, 2.86, -6.72], ["Co", -6.59, 0.93, -0.39], ["Co", -5.85, 2.74, -3.94], ["Co", -9.16, 0.95, -3.06], ["Co", -9.69, 0.83, -5.42], ["Co", -5.13, 2.77, -1.48], ["Co", -7.2, 0.94, -5.29], ["Co", -7.6, 2.69, -2.02], ["Co", -8.25, 2.79, 0.45], ["Co", -16.49, 8.37, -7.7], ["Co", -5.75, 2.76, 3.1], ["Co", -9.04, 12.01, -3.21], ["Co", -9.64, 0.89, 1.53], ["Co", -15.01, 10.14, -8.77], ["Co", -7.21, 11.98, -5.15], ["Co", -7.54, 2.79, 5.09], ["Co", -8.09, 6.43, -6.6], ["Co", -6.46, 4.64, -0.43], ["Co", -5.83, 6.45, -4.06], ["Co", -9.01, 4.6, -3.15], ["Co", -9.65, 4.62, -5.6], ["Co", -5.17, 6.42, -1.74], ["Co", -7.21, 4.61, -5.12], ["Co", -7.61, 6.48, -2.05], ["Co", -8.13, 6.51, 0.44], ["Co", -16.37, 0.93, -0.53], ["Co", -15.63, 2.76, -4.05], ["Co", -8.89, 4.6, 4.03], ["Co", -9.57, 4.54, 1.7], ["Co", -14.96, 2.65, -1.78], ["Co", -7.15, 4.59, 2.04], ["Co", -17.42, 2.75, -2.1], ["Co", -8.29, 10.12, -6.69], ["Co", -6.68, 8.4, -0.53], ["Co", -5.81, 10.16, -4.09], ["Co", -9.0, 8.32, -3.15], ["Co", -9.66, 8.39, -5.45], ["Co", -5.15, 10.02, -1.77], ["Co", -7.2, 8.31, -5.12], ["Co", -7.61, 10.17, -2.09], ["Co", -8.17, 10.13, 0.4], ["Co", -16.44, 4.73, -0.49], ["Co", -15.67, 6.5, -4.03], ["Co", -18.84, 4.6, -3.22], ["Co", -9.63, 8.32, 1.5], ["Co", -14.97, 6.31, -1.74], ["Co", -17.06, 4.6, -5.17], ["Co", -17.48, 6.5, -2.1], ["Co", -18.14, 10.12, -6.79], ["Co", -6.74, 4.68, -7.62], ["Co", -15.49, 10.21, -4.12], ["Co", -9.2, 4.56, -10.3], ["Co", -19.56, 8.38, -5.5], ["Co", -5.16, 6.45, -8.75], ["Co", -17.05, 8.26, -5.34], ["Co", -7.66, 6.56, -8.99], ["Co", -3.35, 2.77, 0.51], ["Co", -11.58, 8.33, -7.65], ["Co", -10.79, -0.92, -4.05], ["Co", -14.02, 8.32, -10.37], ["Co", -4.76, 0.92, 1.54], ["Co", -10.1, 10.13, -8.71], ["Co", -12.2, 8.31, -12.31], ["Co", -12.52, -0.91, -2.07], ["Co", -3.42, 6.44, -6.74], ["Co", -11.68, 0.89, -7.62], ["Co", -0.89, 6.43, -4.02], ["Co", -4.27, 4.67, -3.07], ["Co", -4.74, 4.69, -5.43], ["Co", -10.09, 2.87, -8.87], ["Co", -12.14, 8.34, 1.87], ["Co", -2.7, 6.42, -2.07], ["Co", -13.11, 2.74, -6.71], ["Co", -11.45, 0.92, -0.51], ["Co", -10.68, 2.74, -4.0], ["Co", -13.92, 0.9, -3.15], ["Co", -14.59, 0.93, -5.61], ["Co", -10.04, 2.77, -1.56], ["Co", -12.15, 0.92, -5.14], ["Co", -12.5, 2.76, -2.07], ["Co", -3.36, 10.13, -6.67], ["Co", -11.39, 4.6, -7.61], ["Co", -10.86, 6.46, -11.26], ["Co", -4.12, 8.31, -3.22], ["Co", -4.77, 8.33, -5.62], ["Co", -10.15, 6.41, -8.95], ["Co", -2.32, 8.29, -5.16], ["Co", -12.57, 6.5, -9.29], ["Co", -13.12, 6.35, -6.77], ["Co", -11.51, 4.54, -0.52], ["Co", -10.69, 6.46, -4.04], ["Co", -13.96, 4.6, -3.21], ["Co", -14.59, 4.73, -5.49], ["Co", -10.06, 6.53, -1.77], ["Co", -12.14, 4.61, -5.07], ["Co", -12.51, 6.48, -2.14], ["Co", -8.31, -0.9, -6.78], ["Co", -6.52, 8.31, -7.59], ["Co", -5.7, -0.97, -4.01], ["Co", -9.01, 8.31, -10.33], ["Co", -9.74, -2.78, -5.68], ["Co", -5.15, 10.16, -8.67], ["Co", -7.23, 8.25, -12.29], ["Co", -7.6, 10.12, -9.02]]}, "notes_on_the_results": {"doubts": ["In PBEsol and LDA the value may be too high, since it would fall by over 15% if each spin's were taken less the perfect crystal's, which should be zero.", "The perfect crystal should give zero, but gives 43 µΩ·cm in PBEsol, 23 µΩ·cm in r²SCAN and 52 µΩ·cm in LDA, as the fit can take low transitions between a crystal's own bands for scattering. So the method may not resolve this value, which could be much too high.", "The perfect crystal has few or slow carriers, which so few k-points sample poorly, so with few or weak defects the value may be off severalfold.", "Any ferromagnetism of this crystal is weak, depends on the functional, and may not be the real crystal's."]}, "run_times": ["relaxations with the learned potential PET-MAD, and not DFT, 5 runs (61 to 204 atoms): 26 to 718 s each on 4 vCPUs (Intel Xeon).", "PBEsol test for moments, in VASP, 4 runs (192 to 204 atoms): 2,122 to 4,638 s each on 32 vCPUs (AMD EPYC, Intel Xeon).", "PBEsol relaxation, in VASP, 7 runs (192 to 204 atoms): 1,879 to 17,758 s each on 32 vCPUs (AMD EPYC, Intel Xeon).", "r²SCAN single point with optical matrix elements, in VASP, 6 runs (192 to 204 atoms): 7,861 to 16,430 s each on 32 vCPUs (AMD EPYC, Intel Xeon).", "PBEsol single point with optical matrix elements, in VASP, 6 runs (192 to 204 atoms): 5,238 to 10,365 s each on 32 vCPUs (AMD EPYC).", "LDA single point with optical matrix elements, in VASP, 6 runs (192 to 204 atoms): 3,807 to 8,603 s each on 32 vCPUs (AMD EPYC, Intel Xeon)."]}